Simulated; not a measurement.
{"material": "Mg2Ni3P", "structure_type": "space group R-3m", "space_group": "R-3m (166)", "method": "Plane-wave PAW DFT, on a perfect, fully ordered crystal. r²SCAN, PBEsol and RPBE each relaxed it at 0 K within its space group, and searched its primitive cell for a lower electronic or magnetic state. Each keeps its own lattice. The main method is r²SCAN, whose lattice and moments any further method takes, with no such search. Spin–orbit coupling is left out unless it's named. Each film or square line is a flawless single crystal at 295 K, with the bulk's bands, and with walls that are assumed to scatter every electron diffusely. Grain boundaries, liners, surface states and confinement are left out, so the narrowest widths only show that model's limit. It's solved in the relaxation-time approximation, in which each state takes the transport time of the nearest patch of the Fermi surface in the bulk's full Boltzmann solution for scattering by phonons. A mean is over 192 evenly spread orientations, as for long grains in series.", "lab_check": "This model passed its lab check on elemental metals' films. With diffuse faces the main method differed from 16 measured rises in resistivity of thin single-crystal films, of 6 elemental metals and nearly all from one laboratory, by 39% on average (12 too low), where our limit for passing is 50%, and gave about half of the one magnet's. It differed from 12 less certain values by a factor of 1.5 on average. An earlier study of this model missed a stricter limit on more films. Lines are unchecked. No compound has a firm check.", "conventional_cell_by_method": {"r²SCAN": {"a_A": 4.9318, "c_A": 10.7685}, "PBEsol": {"a_A": 4.9225, "c_A": 10.7452}, "RPBE": {"a_A": 5.0384, "c_A": 10.9514}}, "primitive_cell_in_r²SCAN": {"vectors_A": [[2.4659, 1.4237, 3.5895], [-2.4659, 1.4237, 3.5895], [0.0, -2.8474, 3.5895]], "fractional_sites": [["Mg", 0.3742, 0.3742, 0.3742], ["Mg", 0.6258, 0.6258, 0.6258], ["Ni", 0.0, 0.0, 0.5], ["Ni", 0.5, 0.0, 0.0], ["Ni", 0.0, 0.5, 0.0], ["P", 0.0, 0.0, 0.0]]}, "largest_difference_from_a_fuller_solution_on_the_Cartesian_axes_at_5_to_20_nm_percent": {"r²SCAN": 1.1, "PBEsol": 1.4, "RPBE": 1.5}, "widths_nm": [2, 3, 4, 5, 7, 10, 15, 20, 30, 50], "mean_resistivity_uohm_cm": {"r²SCAN": {"bulk": 20.0, "film": [53.3, 43.0, 37.6, 34.2, 30.2, 27.1, 24.6, 23.4, 22.2, 21.2], "line": [90.5, 67.2, 55.4, 48.3, 40.1, 33.8, 29.0, 26.6, 24.3, 22.5]}, "PBEsol": {"bulk": 19.2, "film": [51.3, 41.5, 36.2, 32.9, 29.1, 26.0, 23.7, 22.5, 21.3, 20.4], "line": [87.4, 64.9, 53.5, 46.6, 38.6, 32.6, 27.9, 25.6, 23.4, 21.6]}, "RPBE": {"bulk": 23.2, "film": [56.4, 46.1, 40.6, 37.2, 33.2, 30.1, 27.6, 26.4, 25.3, 24.4], "line": [92.6, 69.6, 58.0, 51.0, 42.8, 36.7, 32.0, 29.6, 27.4, 25.6]}}, "least_and_most_of_the_orientations_tried_in_r²SCAN_uohm_cm": {"film": {"5 nm": [13.8, 51.1], "10 nm": [11.6, 37.9], "20 nm": [10.5, 31.1]}, "line": {"5 nm": [18.1, 64.9], "10 nm": [13.6, 44.1], "20 nm": [11.4, 34.2]}}, "by_top_face_in_r²SCAN_uohm_cm": {"(0001), with the current along [11-20]": {"film": {"5 nm": 45.1, "10 nm": 35.2, "20 nm": 30.0}, "line": {"5 nm": 62.4, "10 nm": 43.5, "20 nm": 34.0}}, "(0001), with the current at right angles to [11-20]": {"film": {"5 nm": 45.1, "10 nm": 35.2, "20 nm": 30.0}, "line": {"5 nm": 61.8, "10 nm": 43.1, "20 nm": 33.8}}, "(10-10), with the current along [-12-10]": {"film": {"5 nm": 42.0, "10 nm": 33.5, "20 nm": 29.2}, "line": {"5 nm": 62.4, "10 nm": 43.5, "20 nm": 34.0}}, "(10-10), with the current at right angles to [-12-10]": {"film": {"5 nm": 14.1, "10 nm": 11.6, "20 nm": 10.5}, "line": {"5 nm": 18.1, "10 nm": 13.6, "20 nm": 11.4}}, "(11-20), with the current along [1-10-1]": {"film": {"5 nm": 21.3, "10 nm": 18.5, "20 nm": 17.0}, "line": {"5 nm": 31.4, "10 nm": 23.6, "20 nm": 19.5}}, "(11-20), with the current at right angles to [1-10-1]": {"film": {"5 nm": 32.3, "10 nm": 25.7, "20 nm": 22.3}, "line": {"5 nm": 52.5, "10 nm": 35.2, "20 nm": 26.7}}, "(10-11), with the current along [01-1-1]": {"film": {"5 nm": 22.8, "10 nm": 19.3, "20 nm": 17.4}, "line": {"5 nm": 31.6, "10 nm": 23.7, "20 nm": 19.6}}, "(10-11), with the current at right angles to [01-1-1]": {"film": {"5 nm": 31.6, "10 nm": 26.6, "20 nm": 23.9}, "line": {"5 nm": 49.6, "10 nm": 35.1, "20 nm": 27.9}}}, "mean_resistivity_of_a_10_nm_line": {"range_across_methods_as_percent_of_their_mean": 12.0, "over_copper's_in_the_same_functional": {"r²SCAN": 4.17, "PBEsol": 4.06, "RPBE": 4.23}}, "mean_resistivity_of_a_5_nm_line": {"range_across_methods_as_percent_of_their_mean": 9.0, "over_copper's_in_the_same_functional": {"r²SCAN": 3.33, "PBEsol": 3.25, "RPBE": 3.3}}, "run_times": ["r²SCAN relaxation of the crystal, with a search for lower electronic states, in the DFT code (6 atoms): 97 s on 32 vCPUs (Intel Xeon).", "PBEsol relaxation of the crystal, with a search for lower electronic states, in the DFT code (6 atoms): 125 s on 32 vCPUs (Intel Xeon).", "RPBE relaxation of the crystal, with a search for lower electronic states, in the DFT code (6 atoms): 70 s on 32 vCPUs (Intel Xeon).", "r²SCAN phonons and phonon-limited resistivity, in the DFT code (6 atoms): 1,040 s on 32 vCPUs (AMD EPYC).", "PBEsol phonons and phonon-limited resistivity, in the DFT code (6 atoms): 594 s on 32 vCPUs (AMD EPYC).", "RPBE phonons and phonon-limited resistivity, in the DFT code (6 atoms): 539 s on 32 vCPUs (AMD EPYC)."]}